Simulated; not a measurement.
{"property": "adsorption energy", "adsorbate": "O2", "adsorbate_name": "oxygen", "adsorbate_formula": "O2", "surface": "bare W(110)", "series": ["Adsorption of light diatomic gases on bare W(110), changing the molecule", "Adsorption of oxidants on bare W(110), changing the oxidant", "Adsorption of O2 on the close-packed faces of bare metals, changing the metal", "Adsorption of O2 on the metals, nitrides and oxides that meet in selective deposition, changing the surface"], "definition": "The energy of the slab with one adsorbate, less those of the relaxed clean slab and the free adsorbate, so that a negative one means binding. It has no zero-point, thermal or spin–orbit term.", "method": "Plane-wave PAW DFT, with a dipole correction and Gaussian smearing of 0.2 eV, extrapolated to none. r²SCAN+rVV10 relaxed the slabs at a cutoff of 570 eV with a Γ-centred 3×3 mesh. rev-vdW-DF2, vdW-DF2 and RPBE each relaxed the lowest structure and its references again, with no search of its own (so a looser form may be lower in it) and with the slab scaled to its own lattice, at 510 eV (570 for vdW-DF2). The free adsorbate is in a box, at Γ with 0.01 eV of smearing. The DFT code's cutoffs are the middle of a smooth edge, and its single points have its search for lower electronic states. The slab's runs have no spin, and that with the adsorbate was tested for a magnetic state.", "slab": "The slab was cut from the bulk crystal, with 4 atomic layers. The lowest 2 are held at the bulk's places. Its cell has 64 W, and one adsorbate on one side, which is 0.88 per nm².", "search": "The learned potential PET-MAD with D3 and another learned potential proposed poses from 208 starts and 24 further moves. DFT took a few steps in 8 trials, and went on to relax 3. The search was for the whole molecule, and didn't look for its reactions, whose products may lie much lower. Starts were put in contact, so a barrier may lie between the gas and a structure here.", "known_errors": "Against 21 measured energies of atoms, CH₃, CO and NO on late transition metals, most at a higher coverage than ours, r²SCAN+rVV10 failed our check. It missed them by 0.55 eV on average (23% of their mean), always binding too strongly, and changes between like cases by 0.14 eV (38%). The other methods' errors in the energies were 20% in rev-vdW-DF2, 8% in vdW-DF2 and 8% in RPBE. For CO and NO alone r²SCAN+rVV10's error was 51%, and it put CO on another site on 4 of 5 metals where it is measured on top. Against the RPA on its own structures, on Cu, Ru, Mo and TiN, r²SCAN+rVV10 bound molecules more strongly by 0.42 eV on average (44%, in 38 cases), and atoms and radicals by 0.45 eV (12%, in 17). rev-vdW-DF2 did so by 21% and 13%. In 70 random cases, two searches that were at least as thorough as this one differed by over 0.05 eV in five (by up to 1.2 eV, or about 50%), and in a sixth only one of them found a minimum with the molecule whole. So a lower structure is missed in a few per cent or more. In 25 cases, 1.3 to 2 times the area moved the energy by 0.02 eV on average (1%), and 0.19 at most. On ten metallic faces two more held layers moved CO's and O's energies by 0.06 eV on average (2%), and by 0.13 at most.", "adsorption_energy_eV": {"r²SCAN+rVV10": -1.39, "rev-vdW-DF2": -1.62, "vdW-DF2": -1.58, "RPBE": -1.21}, "agreement": "The 4 functionals agree on the sign. They span 0.41 eV, or 29% of r²SCAN+rVV10's value.", "lower_product_from_another_start": {"about": "So in r²SCAN+rVV10 the whole adsorbate is at best metastable. The barrier to this wasn't calculated and may be high, and other products may lie lower.", "binding": "It is split into 2 × O (bonded to the surface's W). Within the adsorbate 1 O–O bond opened.", "energy_from_the_same_zero_eV": {"r²SCAN+rVV10": -8.95, "rev-vdW-DF2": -8.59, "vdW-DF2": -8.32, "RPBE": -7.68}}, "log10_of_the_desorption_rate_per_s": {"about": "Only an estimate, which takes the binding energy for the barrier. Its prefactor of 1e15 per second is assumed, and could be off by two or three powers of ten. Each 0.1 eV of error in the energy is about another, and r²SCAN+rVV10 mostly binds too strongly, so the true rate is probably higher, and may lie outside the range. A reaction may come first.", "150 °C": {"r²SCAN+rVV10": -2, "range_over_the_functionals": [-4, 1]}, "300 °C": {"r²SCAN+rVV10": 3, "range_over_the_functionals": [1, 4]}}, "in_r²SCAN+rVV10": {"geometry": {"about": "A bond here is a distance within 0.4 Å of the sum of two covalent radii, or 0.3 Å with H.", "binding": "1 of its O is bonded to 1 W of the surface.", "bonds_to_the_surface": {"adsorbate O to surface W": {"ang": [1.82], "bond_index_ICOBI": [1.03]}}, "height_of_its_lowest_O_over_the_outermost_W_ang": 2.07, "its_most_changed_bonds_free_and_adsorbed_ang": {"O–O": [[1.205, 1.272]]}, "largest_move_in_the_slab_but_for_H_ang": {"W": 0.26}, "shortest_distance_to_its_periodic_images_ang": 10.95}, "parts_of_the_energy_eV": {"straining_the_slab": 0.43, "straining_the_adsorbate": 0.15, "joining_the_two_in_those_shapes": -1.97}, "rVV10's_term_within_the_whole_eV": -0.11, "bader_charges_e": {"net_on_the_adsorbate's_atoms": -0.71, "at_its_closest_bonds_before_and_after": {"adsorbate O": [0.0, -0.52], "surface W": [-0.06, 0.48]}}, "dipole_of_the_free_adsorbate_debye": 0.0, "work_function_clean_and_covered_eV": [4.99, 5.47], "d_band_centre_of_the_clean_site_from_the_fermi_level_eV": {"W": 0.0}, "moments_muB": {"free_adsorbate": 2.0, "clean_slab": 0.0, "slab_with_the_adsorbate": 0.0, "of_which_on_the_adsorbate_by_hirshfeld": 0.0}, "vibrations": {"about": "Harmonic and unscaled. The slab is fixed. Modes against the surface are rough, and those under 100 cm⁻¹ aren't listed.", "free_per_cm": [1627], "adsorbed_per_cm": [1277, 466, 320, 296], "change_of_zero_point_energy_on_adsorption_eV": 0.05}, "structure": {"about": "In Å, from the slab's nearest atom, with z along the outward normal.", "cell_ang": [[10.951, 0.0, 0.0], [-3.65, 10.325, 0.0], [0.0, 0.0, 24.0]], "adsorbate": ["O 0.00 0.00 1.82", "O 0.00 0.00 3.09"], "nearest_atoms_of_the_slab": ["W 0.00 0.00 0.00", "W 2.76 0.00 -0.27", "W -0.92 2.60 -0.27", "W 0.92 -2.60 -0.27", "W -2.76 0.00 -0.27", "W 1.84 2.60 -0.29", "W -1.84 -2.60 -0.29", "W 0.92 1.30 -2.43", "W -0.92 -1.30 -2.43", "W 1.80 -1.27 -2.40"]}}, "as_the_other_functionals_relaxed_it": {"rev-vdW-DF2": {"lattice_longer_by_percent": 0.3, "bond_from_its_O_to_W_ang": 1.83}, "vdW-DF2": {"lattice_longer_by_percent": 2.7, "bond_from_its_O_to_W_ang": 1.86}, "RPBE": {"lattice_longer_by_percent": 1.1, "bond_from_its_O_to_W_ang": 1.84}}, "orbital_levels_from_the_vacuum_eV": {"about": "An empty level within 1.2 eV of the vacuum is left out.", "r²SCAN+rVV10": {"free_adsorbate": {"highest_filled": -7.38, "lowest_empty": -3.94}}}, "runs_below": "They are those on the slab with its adsorbate, and any that ran out of memory. The references' had like inputs, and are left out with their warnings. The first steps were stopped after six on purpose, which the DFT code can call a failure.", "run_times": ["relaxations with a learned potential, and not DFT (66 atoms): 21 s on one shared H100.", "search for poses with the learned potential PET-MAD-S 1.6.0 and D3 (66 atoms): 621 s on 16 vCPUs (AMD EPYC).", "r²SCAN+rVV10 first steps from several poses in the DFT code, 3 runs (66 atoms): 645 to 2,023 s each on 16 vCPUs (AMD EPYC).", "r²SCAN+rVV10 relaxation, 2 runs (66 atoms): 314 to 1,216 s each on 16 vCPUs (AMD EPYC).", "r²SCAN+rVV10 forces at displaced structures, for vibrations, in the DFT code (66 atoms): 828 s on 16 vCPUs (AMD EPYC).", "r²SCAN+rVV10 single point (66 atoms): 991 s on 16 vCPUs (AMD EPYC).", "r²SCAN+rVV10 single point (66 atoms): 384 s on 8 vCPUs (AMD EPYC).", "rev-vdW-DF2 relaxation, 2 runs (66 atoms): 191 to 227 s each on 8 vCPUs (AMD EPYC).", "rev-vdW-DF2 single point, 2 runs (66 atoms): 97 to 121 s each on 8 vCPUs (AMD EPYC).", "vdW-DF2 relaxation, 2 runs (66 atoms): 269 to 300 s each on 8 vCPUs (AMD EPYC).", "vdW-DF2 single point, 2 runs (66 atoms): 137 to 139 s each on 8 vCPUs (AMD EPYC).", "RPBE relaxation, 2 runs (66 atoms): 200 to 202 s each on 8 vCPUs (AMD EPYC).", "RPBE single point, 2 runs (66 atoms): 91 to 103 s each on 8 vCPUs (AMD EPYC)."]}